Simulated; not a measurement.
{"formula": "LiCoPO4", "space_group": "Pnma", "property": "Bader charges", "method": {"name": "r²SCAN+U (U = 2.3 eV on Co), with Bader's analysis of the density", "program": "our DFT code", "known_error": "In our tests on over 100 crystals, our DFT code's and VASP's mean charges of an element differed by 0.01 e in the median, and by about 0.3 e at most, in perchlorates, where our DFT code's match a calculation with all the electrons."}, "notes": ["A Bader charge is not an oxidation state: in a salt it's usually smaller, and in an alloy it also counts how the atoms share the space.", "Our own script averages the atoms' charges, and gives any maximum of the density on a bond between two like atoms of a non-metal or metalloid to those atoms.", "The remaining notes are on the crystal's structure and ground state.", "In our tests on oxides, the gap in r²SCAN with a U missed measured ones by 0.5 eV on average, and was about as often too wide as too narrow.", "r²SCAN+U can choose the wrong magnetic order, or give one to a crystal that really has none."], "values": {"mean_charges_e": {"Li": 0.91, "Co": 1.48, "P": 3.86, "O": -1.56}, "mean_basin_volumes_Å3": {"Li": 3.1, "Co": 9.6, "P": 2.8, "O": 13.9}}, "structure": {"cell": {"a": 10.178, "b": 5.926, "c": 4.704}, "sites": [["Li", "4a", 0, 0, 0], ["Co", "4c", 0.2189, 0.25, 0.4796], ["P", "4c", 0.4049, 0.25, 0.916], ["O", "4c", 0.0454, 0.25, 0.7073], ["O", "4c", 0.402, 0.25, 0.2393], ["O", "8d", 0.1662, 0.5441, 0.2781]], "relaxed_in": "r²SCAN+U (U = 2.3 eV on Co)", "starting_structure": "a measured one from the Crystallography Open Database"}, "ground_state": {"method": "r²SCAN+U", "program": "our DFT code", "energy_above_hull_meV_per_atom": 0, "magnetic_order": "antiferromagnetic"}, "run_times": {"this_property": ["Our DFT code, r²SCAN+U single point with Bader charges (28 atoms, 144 k-points, spin-polarised): 1.8 min on 16 vCPUs (Intel Xeon)."]}}